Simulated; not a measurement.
{"formula": "Mg2CoWO6", "space_group": "P2_1/c", "property": "electric field gradients and quadrupole couplings", "method": {"name": "r²SCAN+U (U = 2.3 eV on Co and 3 eV on W)", "program": "dft", "known_error": "In our tests on 74 crystals, none a known magnet or with a U, 83 quadrupole couplings lay typically 10% from the measured ones, but small ones can be far off, and in four salts with nearly degenerate d orbitals Fe's Mössbauer splittings were mostly 1.6 to 3 times too large."}, "notes": ["The gradients are for atoms at rest. Vzz is the tensor's principal value of largest size. A coupling is the size of eQVzz/h, for the isotope's tabulated quadrupole moment Q (Stone, IAEA, INDC(NDS)-0833, 2021). A site's number counts its element's sites in the structure's order.", "Spin–orbit coupling is left out, which can move the gradients at and beside W. In our tests it moved some heavy elements' by next to nothing, and Bi's in Bi₂Se₃ by over half.", "We haven't compared a gradient at W with measurement, so the known error doesn't cover it.", "The gradients are those of the magnetic state, whose order, uneven filling of the orbitals or slight distortion can give a site a gradient or an asymmetry that the structure's symmetry forbids. Where it makes a site's atoms differ, the largest is given. An NQR line leaves out the hyperfine field of that order, which would split it.", "The remaining notes are on the crystal's structure and ground state.", "In our tests on oxides, the gap in r²SCAN with a U missed measured ones by 0.5 eV on average, and was about as often too wide as too narrow.", "r²SCAN+U can choose the wrong magnetic order, or give one to a crystal that really has none."], "caution": "The crystal's structure or ground state is in some doubt; see the notes after the results.", "values": {"sites": {"Mg": {"Vzz_1e21_V_per_m2": -1.81, "asymmetry": 0.48, "isotope": "25Mg", "quadrupole_coupling_size_MHz": 8.72, "highest_NQR_line_MHz": 2.51}, "Co": {"Vzz_1e21_V_per_m2": 8.75, "asymmetry": 0.74, "Vzz_axis": "at 69° to its shortest bond (to O)", "isotope": "59Co", "quadrupole_coupling_size_MHz": 88.8, "highest_NQR_line_MHz": 17.9}, "W": {"Vzz_1e21_V_per_m2": -8.08, "asymmetry": 0.68}, "O1": {"Vzz_1e21_V_per_m2": 2.38, "asymmetry": 0.26, "isotope": "17O", "quadrupole_coupling_size_MHz": 1.47, "highest_NQR_line_MHz": 0.435}, "O2": {"Vzz_1e21_V_per_m2": 2.06, "asymmetry": 0.42, "isotope": "17O", "quadrupole_coupling_size_MHz": 1.28, "highest_NQR_line_MHz": 0.371}, "O3": {"Vzz_1e21_V_per_m2": 2.56, "asymmetry": 0.56, "isotope": "17O", "quadrupole_coupling_size_MHz": 1.58, "highest_NQR_line_MHz": 0.45}}}, "structure": {"cell": {"a": 5.107, "b": 5.279, "c": 9.187, "beta": 123.55}, "sites": [["Mg", "4e", 0.2243, 0.0502, 0.7308], ["Co", "2a", 0, 0, 0], ["W", "2d", 0.5, 0, 0.5], ["O", "4e", 0.1348, 0.1763, 0.4504], ["O", "4e", 0.2438, 0.701, 0.409], ["O", "4e", 0.401, 0.0856, 0.2695]], "relaxed_in": "r²SCAN+U (U = 2.3 eV on Co and 3 eV on W)", "starting_structure": "a calculated one from the Materials Project"}, "ground_state": {"method": "r²SCAN+U", "program": "dft", "energy_above_hull_meV_per_atom": 72, "magnetic_order": "antiferromagnetic"}, "notes_on_the_results": {"notes": ["By Löwdin's projections, Co's d orbitals hold 7.22 electrons, and dxy + dx²−y² − (dxz + dyz)/2 − dz² is +0.21, with z along the axis of Vzz. These counts move charge from anions to cations, so they compare only between sites with like neighbours, and to about 0.03 electron. A positive imbalance makes Vzz more positive, but uneven p orbitals, which aren't counted, often outweigh it.", "The remaining notes are on the crystal's structure and ground state.", "Another structure of this formula, one from the Materials Project in space group R3, lies 41 meV per atom below the crystal.", "The electrons with a U may settle in several states, and this is the lowest that a search found in this cell."]}, "run_times": {"this_property": ["r²SCAN+U single point with electric field gradients (40 atoms, 96 k-points, spin-polarised): 51 s on 16 vCPUs (AMD EPYC).", "r²SCAN+U single point (40 atoms, 96 k-points, spin-polarised): 70 s on 16 vCPUs (AMD EPYC).", "Together these used 32 vCPU-minutes."]}}